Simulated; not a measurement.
{"series": "Crystals in Pm-3m with 1 In, 1 N and 3 X in the primitive cell: Hall coefficients", "what_changes": "the element X, and at times its site or the structure's type", "about": "These values are gathered from the members' own records, and the series may have further members that aren't given here. A pair of members is compared in the methods that have both. The methods disagree on it if two put it in opposite orders, each by more than any stated margin, and it's otherwise too close to tell if one is within that margin. Signs are counted likewise. A percentage is null where the mean size is within the margin. Agreement between methods doesn't show that they're right.", "quantities": [{"quantity": "the mean weak-field Hall coefficient at 295 K, for equal mean free paths, in 1e-10 m³/C", "methods_and_checks": ["Plane-wave PAW DFT, on perfect crystals at zero pressure, some of which may really be disordered, or stable only at another pressure or temperature. The main method is r²SCAN. Every method takes the main one's 0 K lattice. The transport is semiclassical, and the scattering isn't calculated: all states are assumed to have equal paths. The mean is a third of the Hall tensor's trace, and is negative for electrons. Our Hall coefficients missed their lab check, which was fixed beforehand for equal paths. In 15 nonmagnetic compounds at room temperature, two of them silicides and none an aluminide, the main method's differed from the measured ones by a median 59%, with one sign wrong, and 5 of 14 elements' signs were wrong too. For equal times the compounds' differed by 57%, with no sign wrong. With the phonons' own scattering they differed by 39%, with no sign wrong, in the 14 that gave a value. Most of the measurements are of films or were read off figures, and three doubtful ones were left out. Other studies of three of our worst misses, which we looked for only afterwards, differ from those used by up to tenfold and lie nearer to ours, so these figures may overstate our errors up to twofold."], "members": [{"member": "Sc3InN (Pm-3m)", "note": "In HSE06 the program warned of a possible lower state, with a gap or unpaired spins, though true metals can get that warning too. None was searched for.", "r²SCAN": -3.95, "PBEsol": -3.86, "LAK": -4.06, "HSE06": -3.99, "r²SCAN with spin–orbit coupling": -3.95}, {"member": "Ni3InN (Pm-3m)", "r²SCAN": 6.55, "PBEsol": 6.24, "LAK": 6.77, "HSE06": 6.67, "r²SCAN with spin–orbit coupling": 6.77}, {"member": "La3InN (Pm-3m)", "note": "Dispersion may matter to its structure, and was left out, so any weakly bound layers or chains may lie too far apart. In HSE06 the program warned of a possible lower state, with a gap or unpaired spins, though true metals can get that warning too. None was searched for.", "r²SCAN": -2.69, "PBEsol": -0.134, "LAK": -4.92, "HSE06": -5.5, "r²SCAN with spin–orbit coupling": -2.87}], "agreement": {"margin": 0.05, "all methods": {"on_each_member's_sign": {"agree": 3, "disagree": 0}, "on_each_pair's_order": {"agree": 2, "disagree": 1}}, "PBEsol against r²SCAN": {"on_each_member's_sign": {"agree": 3, "disagree": 0}, "on_each_pair's_order": {"agree": 3, "disagree": 0}, "mean_difference": 0.779, "mean_absolute_difference_as_percent_of_the_mean_size": 22.4, "mean_absolute_difference_in_changes_between_members_as_percent_of_their_mean_size": 27.3}, "LAK against r²SCAN": {"on_each_member's_sign": {"agree": 3, "disagree": 0}, "on_each_pair's_order": {"agree": 2, "disagree": 1}, "mean_difference": -0.707, "mean_absolute_difference_as_percent_of_the_mean_size": 19.4, "mean_absolute_difference_in_changes_between_members_as_percent_of_their_mean_size": 23.3}, "HSE06 against r²SCAN": {"on_each_member's_sign": {"agree": 3, "disagree": 0}, "on_each_pair's_order": {"agree": 2, "disagree": 1}, "mean_difference": -0.91, "mean_absolute_difference_as_percent_of_the_mean_size": 22.5, "mean_absolute_difference_in_changes_between_members_as_percent_of_their_mean_size": 27.9}, "r²SCAN with spin–orbit coupling against r²SCAN": {"on_each_member's_sign": {"agree": 3, "disagree": 0}, "on_each_pair's_order": {"agree": 3, "disagree": 0}, "mean_difference": 0.0133, "mean_absolute_difference_as_percent_of_the_mean_size": 3.0, "mean_absolute_difference_in_changes_between_members_as_percent_of_their_mean_size": 3.8}}}, {"quantity": "the mean weak-field Hall coefficient at 295 K, for equal relaxation times, in 1e-10 m³/C", "methods_and_checks": ["Plane-wave PAW DFT, on perfect crystals at zero pressure, some of which may really be disordered, or stable only at another pressure or temperature. The main method is r²SCAN. Every method takes the main one's 0 K lattice. The transport is semiclassical, and the scattering isn't calculated: all states are assumed to have equal times. The mean is a third of the Hall tensor's trace, and is negative for electrons. Our Hall coefficients missed their lab check, which was fixed beforehand for equal paths. In 15 nonmagnetic compounds at room temperature, two of them silicides and none an aluminide, the main method's differed from the measured ones by a median 59%, with one sign wrong, and 5 of 14 elements' signs were wrong too. For equal times the compounds' differed by 57%, with no sign wrong. With the phonons' own scattering they differed by 39%, with no sign wrong, in the 14 that gave a value. Most of the measurements are of films or were read off figures, and three doubtful ones were left out. Other studies of three of our worst misses, which we looked for only afterwards, differ from those used by up to tenfold and lie nearer to ours, so these figures may overstate our errors up to twofold."], "members": [{"member": "Sc3InN (Pm-3m)", "note": "In HSE06 the program warned of a possible lower state, with a gap or unpaired spins, though true metals can get that warning too. None was searched for.", "r²SCAN": -4.25, "PBEsol": -4.11, "LAK": -4.3, "HSE06": -4.31, "r²SCAN with spin–orbit coupling": -4.23}, {"member": "Ni3InN (Pm-3m)", "r²SCAN": 7.39, "PBEsol": 7.74, "LAK": 6.84, "HSE06": 6.23, "r²SCAN with spin–orbit coupling": 7.94}, {"member": "La3InN (Pm-3m)", "note": "Dispersion may matter to its structure, and was left out, so any weakly bound layers or chains may lie too far apart. In HSE06 the program warned of a possible lower state, with a gap or unpaired spins, though true metals can get that warning too. None was searched for.", "r²SCAN": -3.62, "PBEsol": -0.029, "LAK": -5.27, "HSE06": -5.42, "r²SCAN with spin–orbit coupling": -3.85}], "agreement": {"margin": 0.05, "all methods": {"on_each_member's_sign": {"agree": 2, "disagree": 0, "too_close_to_tell": 1}, "on_each_pair's_order": {"agree": 2, "disagree": 1}}, "PBEsol against r²SCAN": {"on_each_member's_sign": {"agree": 2, "disagree": 0, "too_close_to_tell": 1}, "on_each_pair's_order": {"agree": 3, "disagree": 0}, "mean_difference": 1.36, "mean_absolute_difference_as_percent_of_the_mean_size": 26.7, "mean_absolute_difference_in_changes_between_members_as_percent_of_their_mean_size": 29.6}, "LAK against r²SCAN": {"on_each_member's_sign": {"agree": 3, "disagree": 0}, "on_each_pair's_order": {"agree": 2, "disagree": 1}, "mean_difference": -0.75, "mean_absolute_difference_as_percent_of_the_mean_size": 14.7, "mean_absolute_difference_in_changes_between_members_as_percent_of_their_mean_size": 13.7}, "HSE06 against r²SCAN": {"on_each_member's_sign": {"agree": 3, "disagree": 0}, "on_each_pair's_order": {"agree": 2, "disagree": 1}, "mean_difference": -1.01, "mean_absolute_difference_as_percent_of_the_mean_size": 19.8, "mean_absolute_difference_in_changes_between_members_as_percent_of_their_mean_size": 14.9}, "r²SCAN with spin–orbit coupling against r²SCAN": {"on_each_member's_sign": {"agree": 3, "disagree": 0}, "on_each_pair's_order": {"agree": 3, "disagree": 0}, "mean_difference": 0.113, "mean_absolute_difference_as_percent_of_the_mean_size": 5.2, "mean_absolute_difference_in_changes_between_members_as_percent_of_their_mean_size": 6.7}}}, {"quantity": "the mean weak-field Hall coefficient at 295 K, for the phonons' own scattering, in 1e-10 m³/C", "methods_and_checks": ["Plane-wave PAW DFT, on perfect crystals at zero pressure, some of which may really be disordered, or stable only at another pressure or temperature. The main method is r²SCAN. The linearised Boltzmann equation was solved at 295 K, at each functional's own 0 K lattice and without spin–orbit coupling, with harmonic phonons and their couplings from density-functional perturbation theory. It leaves out thermal expansion, anharmonicity, defects and all other scattering. The mean is a third of the Hall tensor's trace, and is negative for electrons. Our Hall coefficients missed their lab check, which was fixed beforehand for equal paths. In 15 nonmagnetic compounds at room temperature, two of them silicides and none an aluminide, the main method's differed from the measured ones by a median 59%, with one sign wrong, and 5 of 14 elements' signs were wrong too. For equal times the compounds' differed by 57%, with no sign wrong. With the phonons' own scattering they differed by 39%, with no sign wrong, in the 14 that gave a value. Most of the measurements are of films or were read off figures, and three doubtful ones were left out. Other studies of three of our worst misses, which we looked for only afterwards, differ from those used by up to tenfold and lie nearer to ours, so these figures may overstate our errors up to twofold."], "members": [{"member": "Sc3InN (Pm-3m)", "note": "In HSE06 the program warned of a possible lower state, with a gap or unpaired spins, though true metals can get that warning too. None was searched for.", "r²SCAN": -4.83}, {"member": "Ni3InN (Pm-3m)", "r²SCAN": 9.03}]}, {"quantity": "the transverse magnetoresistance at 295 K, in 10 T and for a path of 10 nm, in %", "methods_and_checks": ["Plane-wave PAW DFT, on perfect crystals at zero pressure, some of which may really be disordered, or stable only at another pressure or temperature. The main method is r²SCAN. Every method takes the main one's 0 K lattice. The transport is semiclassical, and the scattering isn't calculated: all states are assumed to have equal paths. It's a mean over three axes at right angles, and has no lab check."], "members": [{"member": "Sc3InN (Pm-3m)", "note": "In HSE06 the program warned of a possible lower state, with a gap or unpaired spins, though true metals can get that warning too. None was searched for.", "r²SCAN": 0.19, "PBEsol": 0.15, "LAK": 0.23, "HSE06": 0.14, "r²SCAN with spin–orbit coupling": 0.18}, {"member": "Ni3InN (Pm-3m)", "r²SCAN": 0.92, "PBEsol": 0.95, "LAK": 0.9, "HSE06": 0.86, "r²SCAN with spin–orbit coupling": 0.81}, {"member": "La3InN (Pm-3m)", "note": "Dispersion may matter to its structure, and was left out, so any weakly bound layers or chains may lie too far apart. In HSE06 the program warned of a possible lower state, with a gap or unpaired spins, though true metals can get that warning too. None was searched for.", "r²SCAN": 1.3, "PBEsol": 1.3, "LAK": 1.1, "HSE06": 0.73, "r²SCAN with spin–orbit coupling": 1.2}], "agreement": {"margin": 0.01, "all methods": {"on_each_member's_sign": {"agree": 3, "disagree": 0}, "on_each_pair's_order": {"agree": 2, "disagree": 1}}, "PBEsol against r²SCAN": {"on_each_member's_sign": {"agree": 3, "disagree": 0}, "on_each_pair's_order": {"agree": 3, "disagree": 0}, "mean_difference": -0.00333, "mean_absolute_difference_as_percent_of_the_mean_size": 2.9, "mean_absolute_difference_in_changes_between_members_as_percent_of_their_mean_size": 6.3}, "LAK against r²SCAN": {"on_each_member's_sign": {"agree": 3, "disagree": 0}, "on_each_pair's_order": {"agree": 3, "disagree": 0}, "mean_difference": -0.06, "mean_absolute_difference_as_percent_of_the_mean_size": 10.8, "mean_absolute_difference_in_changes_between_members_as_percent_of_their_mean_size": 21.6}, "HSE06 against r²SCAN": {"on_each_member's_sign": {"agree": 3, "disagree": 0}, "on_each_pair's_order": {"agree": 2, "disagree": 1}, "mean_difference": -0.227, "mean_absolute_difference_as_percent_of_the_mean_size": 28.2, "mean_absolute_difference_in_changes_between_members_as_percent_of_their_mean_size": 46.8}, "r²SCAN with spin–orbit coupling against r²SCAN": {"on_each_member's_sign": {"agree": 3, "disagree": 0}, "on_each_pair's_order": {"agree": 3, "disagree": 0}, "mean_difference": -0.0733, "mean_absolute_difference_as_percent_of_the_mean_size": 9.1, "mean_absolute_difference_in_changes_between_members_as_percent_of_their_mean_size": 9.0}}}]}